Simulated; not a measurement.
{"material": "LaCu₂ on Ge(111)", "family": "metallic compounds on silicon and germanium", "design": {"semiconductor": "Ge", "face": "(111)", "contact": "LaCu2"}, "name": "LaCu₂ on Ge(111)", "semiconductor": "Ge", "semiconductor_face": "(111)", "contact": "LaCu2", "contact_structure": "relaxed from COD 1524225", "contact_space_group": "P6/mmm", "spin": "none, so any magnetic order is left out", "terminating_element": null, "segregated_element": null, "method": "Periodic cells of alternating semiconductor and contact, each with two interfaces and its own orientation of the contact, which takes the strain. The learned potential PET-MAD chose each cell's endings and arrangement. Our DFT code then relaxed all but the semiconductor's middle in r²SCAN (PAW, 480 eV). A barrier joins r²SCAN's Fermi level to the bulk's HSE06 band edges through the electrostatic potential in that middle, with spin–orbit coupling in the valence edge. It and the interface energy are means of the cell's two interfaces. The interface energy is against the bulk semiconductor and the strained contact, whose strain energy is the learned potential's, at the chemical potentials given, which are in the middle of any range that is left free, and against the pure element for any added atoms. That with no reservoir has each cell at the potentials that favour it least, of those that the two crystals allow. A relaxation has settled once its forces are under 0.12 eV/Å and the next step promises under 0.03 eV, or once they are under 0.35 eV/Å and two steps have gained under 0.03 eV.", "check_against_measurements": {"summary": "This method failed its comparison with measurements on such contacts. Against published barriers of 12 compound contacts on Si and Ge, half of them sputtered nitrides and most with one reading, it was 0.30 eV off (root mean square). The difference between two contacts was 0.36 eV off, which is worse than the 0.26 eV of predicting none, and had the right sign in only 7 of 18 pairs that differ by 0.2 eV or more. Three of the nitrides, including the worst miss, had an amorphous layer at the interface, which the calculation lacks, but it fails without them too. SiGe and interface energies are unchecked. So these values are this method's, and aren't known to be a real contact's.", "properties": {}}, "known_limit": "In the comparison with measurements, six of the seven contacts on Ge whose electron barriers were calculated under 0.35 eV measure 0.49 to 0.60 eV. So a low calculated electron barrier on Ge, or a high one for holes, is probably not a real contact's.", "notes": ["every interface is clean and at 0 K; the search lets the outer 3 to 4 Å of each crystal mix, which for a reactive metal can take up most or all of the contact, as that may be only 11 Å thick", "the search is short and can miss the lowest arrangement, and the barriers have no image lowering or band bending", "the k-mesh is shifted to leave out the zone's centre, so states at a band's very edge aren't sampled; a negative barrier means that the Fermi level lies in the band, and its size is rough", "VASP supplied the band edges' small steps from the k-mesh to the true extrema, and the spin–orbit shift"], "caution": "Some of these results are doubtful; see the notes after them.", "electron_barrier_eV": 0.37, "hole_barrier_eV": 0.28, "hse06_band_gap_eV": 0.65, "interface_energy_J_per_m2": -1.24, "interface_energy_with_no_reservoir_J_per_m2": -1.05, "values_are": "means over the cells", "cells_without_a_result": 0, "barrier_standard_error_eV": 0.1, "barrier_standard_error_is": "from the 0.14 eV by which such a contact's cells usually scatter", "chemical_potentials_against_the_elements_eV": {"Ge": 0.0, "La": -0.3, "Cu": -0.15}, "cells": [{"contact_face": "(11-20)", "contact_strains_percent": [3.9, -6.7], "area_angstrom2": 55.8, "formula": "Cu20Ge64La15", "electron_barrier_eV": 0.36, "hole_barrier_eV": 0.29, "interface_energy_J_per_m2": -1.09, "rough_electron_barriers_at_the_semiconductors_upper_and_lower_faces_from_the_field_in_its_middle_eV": [0.18, 0.54], "k_mesh": [4, 4, 1], "largest_force_eV_per_angstrom": 0.07, "relaxation_settled": true, "thickest_mixed_layer_angstrom": 3.2, "contact_atoms": 35, "contact_atoms_over_3.6_angstrom_from_the_semiconductors": 16, "structure_from_the_learned_potential": {"lattice_angstrom": [[8.027, 0.0, 0.0], [-4.013, 6.951, 0.0], [2.473, -3.398, 39.279]], "species": ["La", "La", "Cu", "Cu", "Cu", "Cu", "Ge", "Ge", "Cu", "La", "La", "Cu", "Cu", "Ge", "Ge", "Ge", "Ge", "Ge", "La", "Ge", "Ge", "Ge", "Ge", "Ge", "Ge", "Ge", "Ge", "Ge", "Ge", "Ge", "Ge", "Ge", "Ge", "Ge", "Ge", "Ge", "Ge", "Ge", "Ge", "Ge", "Ge", "Ge", "Ge", "Ge", "Ge", "Ge", "Ge", "Ge", "Ge", "Ge", "Ge", "Ge", "Ge", "Ge", "Ge", "Ge", "Ge", "Ge", "Ge", "Ge", "Ge", "Ge", "Ge", "Ge", "Ge", "Ge", "Ge", "Ge", "Ge", "Ge", "La", "La", "Ge", "Ge", "Ge", "Ge", "Cu", "La", "La", "Ge", "Ge", "Cu", "Cu", "Cu", "Cu", "La", "La", "Cu", "Cu", "Cu", "Cu", "La", "La", "Cu", "Cu", "Cu", "Cu", "La", "La"], "cartesian_positions_angstrom": [[1.503, 4.118, -16.338], [5.573, 4.13, -16.3], [3.533, 6.458, -16.322], [-0.439, 6.477, -16.305], [-0.443, 1.875, -16.217], [3.576, 1.911, -16.142], [3.564, 5.263, -14.272], [-0.448, 5.354, -14.176], [-0.402, 3.011, -14.002], [1.661, 0.738, -13.938], [5.661, 0.713, -13.938], [3.685, 2.944, -13.781], [-2.508, 4.556, -13.041], [2.626, 5.494, -11.98], [-0.098, 2.024, -11.801], [3.816, 1.49, -11.574], [5.716, 3.018, -11.18], [2.089, 3.173, -11.093], [-0.323, 5.303, -11.085], [-3.404, 6.627, -11.041], [4.029, 0.15, -8.73], [6.002, 3.453, -8.664], [-3.93, 6.916, -8.631], [1.965, 3.476, -8.604], [-0.026, 4.723, -7.806], [6.072, 1.144, -7.808], [4.005, 4.607, -7.789], [2.031, 1.173, -7.752], [2.007, 1.158, -5.325], [0.0, 4.634, -5.325], [6.02, 1.158, -5.325], [4.013, 4.634, -5.325], [4.013, 2.317, -4.506], [2.007, 5.793, -4.506], [0.0, 2.317, -4.506], [-2.007, 5.793, -4.506], [4.013, 2.317, -2.048], [2.007, 5.793, -2.048], [0.0, 2.317, -2.048], [-2.007, 5.793, -2.048], [-2.007, 3.476, -1.229], [-4.013, 6.951, -1.229], [2.007, 3.476, -1.229], [0.0, 6.951, -1.229], [6.02, 3.476, 1.229], [4.013, 6.951, 1.229], [2.007, 3.476, 1.229], [0.0, 6.951, 1.229], [0.0, 4.634, 2.048], [2.007, 1.158, 2.048], [4.013, 4.634, 2.048], [6.02, 1.158, 2.048], [0.0, 4.634, 4.506], [2.007, 1.158, 4.506], [4.013, 4.634, 4.506], [6.02, 1.158, 4.506], [2.007, 5.793, 5.325], [4.013, 2.317, 5.325], [-2.007, 5.793, 5.325], [0.0, 2.317, 5.325], [-0.008, 2.302, 7.767], [4.0, 2.304, 7.768], [2.0, 5.677, 7.8], [-2.013, 5.673, 7.808], [4.011, -0.01, 8.585], [-0.01, -0.011, 8.585], [6.008, 3.295, 8.814], [1.993, 3.31, 8.791], [4.065, 0.698, 10.992], [-0.051, 0.698, 10.994], [-2.003, 5.431, 11.053], [2.011, 5.283, 11.106], [6.019, 2.211, 11.493], [2.007, 2.058, 11.535], [4.114, 4.192, 13.191], [-0.092, 4.197, 13.191], [2.008, 3.069, 13.896], [-0.035, 0.888, 14.039], [4.053, 0.885, 14.038], [2.01, 5.514, 14.191], [-2.006, 5.48, 14.237], [2.012, 1.983, 16.233], [2.019, 6.506, 16.383], [-2.003, 6.539, 16.398], [6.031, 1.914, 16.465], [4.016, 4.21, 16.399], [0.011, 4.212, 16.399], [2.009, 5.434, 18.593], [-1.997, 5.441, 18.584], [2.014, 3.02, 18.537], [6.028, 3.05, 18.621], [0.013, 0.743, 18.568], [4.007, 0.743, 18.556], [6.013, 1.928, 20.793], [2.025, 1.962, 20.774], [2.0, 6.477, 20.837], [-1.992, 6.499, 20.803], [0.002, 4.207, 20.83], [4.013, 4.234, 20.819]]}, "structure_relaxed_in_r2scan": {"lattice_angstrom": [[8.027, 0.0, 0.0], [-4.013, 6.951, 0.0], [2.522, -3.409, 39.393]], "species": ["La", "La", "Cu", "Cu", "Cu", "Cu", "Ge", "Ge", "Cu", "La", "La", "Cu", "Cu", "Ge", "Ge", "Ge", "Ge", "Ge", "La", "Ge", "Ge", "Ge", "Ge", "Ge", "Ge", "Ge", "Ge", "Ge", "Ge", "Ge", "Ge", "Ge", "Ge", "Ge", "Ge", "Ge", "Ge", "Ge", "Ge", "Ge", "Ge", "Ge", "Ge", "Ge", "Ge", "Ge", "Ge", "Ge", "Ge", "Ge", "Ge", "Ge", "Ge", "Ge", "Ge", "Ge", "Ge", "Ge", "Ge", "Ge", "Ge", "Ge", "Ge", "Ge", "Ge", "Ge", "Ge", "Ge", "Ge", "Ge", "La", "La", "Ge", "Ge", "Ge", "Ge", "Cu", "La", "La", "Ge", "Ge", "Cu", "Cu", "Cu", "Cu", "La", "La", "Cu", "Cu", "Cu", "Cu", "La", "La", "Cu", "Cu", "Cu", "Cu", "La", "La"], "cartesian_positions_angstrom": [[1.494, 4.082, -16.357], [5.582, 4.115, -16.263], [3.53, 6.425, -16.332], [-0.453, 6.428, -16.324], [-0.437, 1.834, -16.234], [3.584, 1.867, -16.147], [3.575, 5.233, -14.27], [-0.383, 5.328, -14.154], [-0.332, 2.97, -13.993], [1.696, 0.682, -13.861], [5.669, 0.683, -13.918], [3.708, 2.92, -13.806], [-2.466, 4.533, -13.044], [2.599, 5.465, -12.009], [-0.097, 2.006, -11.759], [3.826, 1.46, -11.504], [5.7, 3.03, -11.142], [2.097, 3.153, -11.072], [-0.312, 5.293, -11.08], [-3.404, 6.553, -11.053], [4.039, 0.188, -8.722], [6.005, 3.475, -8.633], [-3.931, 6.928, -8.655], [1.982, 3.489, -8.585], [-0.022, 4.754, -7.81], [6.087, 1.161, -7.805], [4.009, 4.64, -7.783], [2.022, 1.175, -7.754], [2.007, 1.158, -5.325], [0.0, 4.634, -5.325], [6.02, 1.158, -5.325], [4.013, 4.634, -5.325], [4.013, 2.317, -4.506], [2.007, 5.793, -4.506], [0.0, 2.317, -4.506], [-2.007, 5.793, -4.506], [4.013, 2.317, -2.048], [2.007, 5.793, -2.048], [0.0, 2.317, -2.048], [-2.007, 5.793, -2.048], [-2.007, 3.476, -1.229], [-4.013, 6.951, -1.229], [2.007, 3.476, -1.229], [0.0, 6.951, -1.229], [6.02, 3.476, 1.229], [4.013, 6.951, 1.229], [2.007, 3.476, 1.229], [0.0, 6.951, 1.229], [0.0, 4.634, 2.048], [2.007, 1.158, 2.048], [4.013, 4.634, 2.048], [6.02, 1.158, 2.048], [0.0, 4.634, 4.506], [2.007, 1.158, 4.506], [4.013, 4.634, 4.506], [6.02, 1.158, 4.506], [2.007, 5.793, 5.325], [4.013, 2.317, 5.325], [-2.007, 5.793, 5.325], [0.0, 2.317, 5.325], [0.014, 2.315, 7.754], [3.964, 2.315, 7.757], [2.011, 5.696, 7.802], [-2.001, 5.672, 7.819], [4.0, 0.004, 8.579], [0.006, 0.003, 8.577], [5.998, 3.277, 8.748], [1.981, 3.356, 8.8], [4.036, 0.735, 10.985], [-0.041, 0.742, 10.984], [-2.003, 5.448, 11.122], [2.022, 5.364, 11.148], [6.008, 2.246, 11.31], [1.992, 2.11, 11.587], [4.085, 4.24, 13.235], [-0.058, 4.27, 13.252], [2.015, 3.084, 13.968], [-0.031, 0.912, 14.086], [3.992, 0.866, 14.078], [2.011, 5.583, 14.195], [-2.033, 5.506, 14.283], [1.988, 1.961, 16.304], [2.034, 6.494, 16.422], [-2.022, 6.518, 16.46], [6.044, 1.892, 16.568], [3.992, 4.17, 16.448], [0.013, 4.208, 16.448], [2.009, 5.417, 18.644], [-1.989, 5.413, 18.651], [2.006, 2.993, 18.615], [6.042, 3.033, 18.695], [0.024, 0.708, 18.655], [4.001, 0.716, 18.62], [6.062, 1.902, 20.884], [2.025, 1.917, 20.857], [2.046, 6.443, 20.929], [-1.997, 6.454, 20.891], [0.055, 4.18, 20.922], [4.048, 4.18, 20.917]]}}, {"contact_face": "(0001)", "contact_strains_percent": [-6.7, -6.7], "area_angstrom2": 97.6, "formula": "Cu43Ge111La29", "electron_barrier_eV": 0.38, "hole_barrier_eV": 0.28, "interface_energy_J_per_m2": -1.4, "depth_of_the_deepest_atom_whose_bonding_differs_from_the_bulks_angstrom": 4.1, "k_mesh": [4, 4, 1], "largest_force_eV_per_angstrom": 0.034, "relaxation_settled": true, "thickest_mixed_layer_angstrom": 5.9, "contact_atoms": 72, "contact_atoms_over_3.6_angstrom_from_the_semiconductors": 18, "structure_from_the_learned_potential": {"lattice_angstrom": [[-2.007, 10.427, 0.0], [-8.027, -6.951, 0.0], [2.68, 6.625, 41.226]], "species": ["Cu", "Cu", "Ge", "Cu", "Cu", "Cu", "Cu", "Cu", "Ge", "Ge", "Cu", "Cu", "Cu", "Cu", "Ge", "Cu", "Cu", "Ge", "La", "Ge", "La", "Cu", "La", "La", "Ge", "Ge", "Ge", "Ge", "Ge", "La", "La", "Ge", "Ge", "Ge", "La", "Cu", "Ge", "Ge", "Ge", "Ge", "Ge", "Ge", "Ge", "Ge", "Ge", "Ge", "Ge", "Ge", "Ge", "Ge", "Ge", "Ge", "Ge", "Ge", "Ge", "Ge", "Ge", "Ge", "Ge", "Ge", "Ge", "Ge", "Ge", "Ge", "Ge", "Ge", "Ge", "Ge", "Ge", "Ge", "Ge", "Ge", "Ge", "Ge", "Ge", "Ge", "Ge", "Ge", "Ge", "Ge", "Ge", "Ge", "Ge", "Ge", "Ge", "Ge", "Ge", "Ge", "Ge", "Ge", "Ge", "Ge", "Ge", "Ge", "Ge", "Ge", "Ge", "Ge", "Ge", "Ge", "Ge", "Ge", "Ge", "Ge", "Ge", "Ge", "Ge", "Ge", "Ge", "Ge", "Ge", "Ge", "Ge", "Ge", "Ge", "Ge", "Ge", "Ge", "Ge", "Ge", "Ge", "La", "Ge", "La", "Ge", "La", "Ge", "Ge", "Ge", "Ge", "Ge", "La", "Ge", "La", "Ge", "La", "Ge", "La", "La", "Cu", "Cu", "Cu", "Cu", "Cu", "Cu", "Cu", "Cu", "Ge", "Cu", "Ge", "Cu", "Cu", "Cu", "Cu", "Cu", "La", "La", "La", "La", "La", "La", "La", "Cu", "Cu", "Cu", "Cu", "Cu", "Cu", "Cu", "Cu", "Cu", "Cu", "Cu", "Cu", "Cu", "Cu", "La", "La", "La", "La", "La", "La", "La"], "cartesian_positions_angstrom": [[-1.731, 7.63, -16.621], [-6.044, -3.582, -16.39], [-5.216, 0.566, -16.318], [-7.7, -5.386, -16.349], [-1.623, 5.207, -16.258], [-1.862, 2.568, -16.101], [-5.628, 6.071, -16.042], [-3.885, 4.252, -16.046], [-8.417, 2.92, -15.938], [-4.265, 8.006, -16.046], [-7.319, -0.92, -15.947], [-5.981, 2.964, -15.7], [-2.906, 0.07, -15.697], [-2.686, 9.632, -15.465], [-7.891, -3.014, -14.824], [-7.501, 5.039, -14.808], [-3.933, 2.081, -14.57], [-6.554, 0.783, -14.229], [-4.992, -2.033, -14.098], [-2.268, 4.021, -14.073], [-1.593, 7.22, -13.807], [-7.54, 2.853, -13.577], [-0.365, 1.16, -13.536], [-4.966, 4.982, -13.18], [-3.222, 0.157, -13.166], [-5.896, -4.602, -12.336], [-2.955, 2.391, -12.146], [-9.113, 2.634, -11.412], [-6.926, 3.775, -11.249], [-8.423, -2.804, -11.255], [-5.782, 0.944, -11.28], [-5.256, -2.488, -11.06], [-3.229, 6.288, -11.003], [-8.809, 0.174, -10.904], [-2.185, -1.243, -10.681], [-3.565, 3.95, -10.478], [-6.008, 3.502, -8.793], [-9.974, 3.471, -8.799], [-5.954, -3.392, -8.776], [-4.044, 0.067, -8.72], [-1.997, 3.406, -8.672], [-3.939, 6.891, -8.572], [-8.073, -0.002, -8.544], [-8.004, 4.678, -7.873], [-1.984, 1.122, -7.797], [-3.999, -2.262, -7.793], [-6.024, 1.203, -7.803], [-8.016, -2.347, -7.799], [-3.987, 4.579, -7.775], [-2.006, 8.177, -7.73], [-8.027, -2.317, -5.325], [-2.007, 8.11, -5.325], [-6.02, 1.158, -5.325], [-8.027, 4.634, -5.325], [-2.007, 1.158, -5.325], [-4.013, 4.634, -5.325], [-4.013, -2.317, -5.325], [-6.02, -1.158, -4.506], [-8.027, 2.317, -4.506], [-4.013, 2.317, -4.506], [-6.02, 5.793, -4.506], [-8.027, -4.634, -4.506], [-2.007, 5.793, -4.506], [-2.007, -1.158, -4.506], [-6.02, -1.158, -2.048], [-8.027, 2.317, -2.048], [-4.013, 2.317, -2.048], [-6.02, 5.793, -2.048], [-8.027, -4.634, -2.048], [-2.007, 5.793, -2.048], [-2.007, -1.158, -2.048], [-4.013, 0.0, -1.229], [-6.02, 3.476, -1.229], [-2.007, 3.476, -1.229], [-4.013, 6.951, -1.229], [-6.02, -3.476, -1.229], [-8.027, 0.0, -1.229], [-2.007, 10.427, -1.229], [-4.013, 0.0, 1.229], [-6.02, 3.476, 1.229], [-2.007, 3.476, 1.229], [-4.013, 6.951, 1.229], [-6.02, -3.476, 1.229], [-8.027, 0.0, 1.229], [0.0, 0.0, 1.229], [-2.007, 1.158, 2.048], [-4.013, 4.634, 2.048], [-8.027, -2.317, 2.048], [-2.007, 8.11, 2.048], [-4.013, -2.317, 2.048], [-6.02, 1.158, 2.048], [-8.027, 4.634, 2.048], [-2.007, 1.158, 4.506], [-4.013, 4.634, 4.506], [-8.027, -2.317, 4.506], [-2.007, 8.11, 4.506], [-4.013, -2.317, 4.506], [-6.02, 1.158, 4.506], [-8.027, 4.634, 4.506], [-8.027, -4.634, 5.325], [-2.007, 5.793, 5.325], [-6.02, -1.158, 5.325], [-8.027, 2.317, 5.325], [-2.007, -1.158, 5.325], [-4.013, 2.317, 5.325], [-6.02, 5.793, 5.325], [-2.063, 5.729, 7.72], [-1.969, -1.172, 7.727], [-8.089, -4.601, 7.768], [-3.999, 2.337, 7.787], [-5.996, -1.259, 7.825], [-6.026, 5.818, 7.843], [-8.035, 2.333, 7.872], [-8.072, -0.098, 8.535], [-3.945, -0.006, 8.603], [-0.044, 0.019, 8.661], [-3.902, 7.012, 8.733], [-2.063, 3.513, 8.777], [-5.973, 3.515, 8.74], [-6.097, -3.546, 8.785], [-8.763, -0.999, 10.749], [-6.172, 1.063, 10.873], [-3.151, 0.035, 11.007], [-4.086, -3.217, 11.089], [-0.622, -0.426, 11.08], [-8.375, -4.309, 11.101], [-2.854, 7.505, 11.189], [-5.325, 4.211, 11.179], [-3.476, 2.449, 11.954], [-6.837, -1.651, 12.317], [-7.494, 4.719, 12.568], [-2.203, 5.589, 13.454], [-7.018, 0.355, 13.893], [-3.889, -0.531, 13.978], [-5.751, 6.393, 13.998], [-9.449, 2.513, 14.014], [-2.089, 2.572, 14.088], [-5.436, 3.217, 14.376], [-6.891, -3.78, 14.607], [-1.405, 0.732, 15.374], [-6.199, -1.186, 15.833], [-2.774, 4.175, 16.055], [-4.574, 5.768, 16.034], [-8.118, 0.471, 16.051], [-4.396, -2.839, 16.11], [-3.463, 1.874, 16.273], [-8.413, -1.882, 16.501], [-2.415, 6.842, 16.393], [-5.773, 1.143, 16.416], [-1.728, -1.343, 16.406], [-6.886, 5.162, 16.408], [-7.502, 2.824, 16.528], [-7.354, -6.118, 16.569], [-1.015, 2.717, 16.736], [-4.013, -0.525, 16.884], [-5.334, 3.415, 18.532], [-1.885, 4.913, 18.896], [-4.907, 7.409, 18.687], [-6.222, -0.529, 18.808], [-9.293, 1.899, 18.592], [-2.226, 0.911, 18.771], [-6.613, -4.278, 18.636], [-7.726, 3.794, 20.498], [-4.067, 5.25, 20.839], [-5.235, -2.664, 20.823], [-8.408, -0.164, 20.86], [-1.446, -1.138, 20.826], [-4.66, 1.275, 20.8], [-0.935, 2.748, 20.836], [-6.94, 1.645, 20.727], [-3.228, 3.072, 20.899], [-6.338, 5.622, 20.668], [-7.562, -2.344, 20.828], [-2.663, 7.11, 20.818], [-3.77, -0.856, 20.746], [0.026, 0.637, 20.654], [-5.521, 3.511, 22.821], [-1.785, 4.897, 23.045], [-4.853, 7.533, 22.841], [-6.154, -0.594, 22.891], [-9.168, 1.994, 22.89], [-2.37, 0.886, 23.037], [-6.728, -4.599, 22.729]]}, "structure_relaxed_in_r2scan": {"lattice_angstrom": [[-2.007, 10.427, 0.0], [-8.027, -6.951, 0.0], [2.595, 6.615, 41.382]], "species": ["Cu", "Cu", "Ge", "Cu", "Cu", "Cu", "Cu", "Cu", "Ge", "Ge", "Cu", "Cu", "Cu", "Cu", "Ge", "Cu", "Cu", "Ge", "La", "Ge", "La", "Cu", "La", "La", "Ge", "Ge", "Ge", "Ge", "Ge", "La", "La", "Ge", "Ge", "Ge", "La", "Cu", "Ge", "Ge", "Ge", "Ge", "Ge", "Ge", "Ge", "Ge", "Ge", "Ge", "Ge", "Ge", "Ge", "Ge", "Ge", "Ge", "Ge", "Ge", "Ge", "Ge", "Ge", "Ge", "Ge", "Ge", "Ge", "Ge", "Ge", "Ge", "Ge", "Ge", "Ge", "Ge", "Ge", "Ge", "Ge", "Ge", "Ge", "Ge", "Ge", "Ge", "Ge", "Ge", "Ge", "Ge", "Ge", "Ge", "Ge", "Ge", "Ge", "Ge", "Ge", "Ge", "Ge", "Ge", "Ge", "Ge", "Ge", "Ge", "Ge", "Ge", "Ge", "Ge", "Ge", "Ge", "Ge", "Ge", "Ge", "Ge", "Ge", "Ge", "Ge", "Ge", "Ge", "Ge", "Ge", "Ge", "Ge", "Ge", "Ge", "Ge", "Ge", "Ge", "Ge", "Ge", "Ge", "La", "Ge", "La", "Ge", "La", "Ge", "Ge", "Ge", "Ge", "Ge", "La", "Ge", "La", "Ge", "La", "Ge", "La", "La", "Cu", "Cu", "Cu", "Cu", "Cu", "Cu", "Cu", "Cu", "Ge", "Cu", "Ge", "Cu", "Cu", "Cu", "Cu", "Cu", "La", "La", "La", "La", "La", "La", "La", "Cu", "Cu", "Cu", "Cu", "Cu", "Cu", "Cu", "Cu", "Cu", "Cu", "Cu", "Cu", "Cu", "Cu", "La", "La", "La", "La", "La", "La", "La"], "cartesian_positions_angstrom": [[-1.584, 7.634, -16.633], [-6.011, -3.545, -16.432], [-5.17, 0.545, -16.375], [-7.673, -5.338, -16.347], [-1.513, 5.226, -16.265], [-1.84, 2.65, -16.156], [-5.619, 6.01, -16.031], [-3.791, 4.283, -16.088], [-8.352, 2.978, -15.979], [-4.234, 7.937, -15.92], [-7.186, -0.913, -15.919], [-5.928, 3.058, -15.743], [-2.888, 0.031, -15.686], [-2.634, 9.602, -15.635], [-7.855, -3.035, -14.812], [-7.544, 5.095, -14.762], [-3.909, 2.094, -14.608], [-6.337, 0.925, -14.215], [-4.959, -2.092, -14.068], [-2.228, 4.034, -14.076], [-1.514, 7.22, -13.852], [-7.569, 2.88, -13.608], [-0.506, 1.106, -13.578], [-4.978, 4.904, -13.158], [-3.409, 0.218, -13.097], [-6.006, -4.621, -12.322], [-2.95, 2.391, -12.067], [-9.201, 2.683, -11.346], [-7.006, 3.791, -11.237], [-8.442, -2.778, -11.252], [-5.838, 0.996, -11.199], [-5.275, -2.504, -11.052], [-3.262, 6.294, -10.985], [-8.9, 0.21, -10.897], [-2.243, -1.243, -10.664], [-3.563, 3.968, -10.452], [-6.042, 3.506, -8.777], [-9.984, 3.451, -8.767], [-5.978, -3.391, -8.769], [-4.073, 0.064, -8.706], [-2.014, 3.399, -8.67], [-3.976, 6.885, -8.566], [-8.113, -0.021, -8.552], [-8.024, 4.68, -7.863], [-2.013, 1.121, -7.8], [-4.023, -2.265, -7.788], [-6.055, 1.195, -7.797], [-8.046, -2.362, -7.793], [-4.001, 4.571, -7.776], [-2.03, 8.153, -7.728], [-8.027, -2.317, -5.325], [-2.007, 8.11, -5.325], [-6.02, 1.158, -5.325], [-8.027, 4.634, -5.325], [-2.007, 1.158, -5.325], [-4.013, 4.634, -5.325], [-4.013, -2.317, -5.325], [-6.02, -1.158, -4.506], [-8.027, 2.317, -4.506], [-4.013, 2.317, -4.506], [-6.02, 5.793, -4.506], [-8.027, -4.634, -4.506], [-2.007, 5.793, -4.506], [-2.007, -1.158, -4.506], [-6.02, -1.158, -2.048], [-8.027, 2.317, -2.048], [-4.013, 2.317, -2.048], [-6.02, 5.793, -2.048], [-8.027, -4.634, -2.048], [-2.007, 5.793, -2.048], [-2.007, -1.158, -2.048], [-4.013, 0.0, -1.229], [-6.02, 3.476, -1.229], [-2.007, 3.476, -1.229], [-4.013, 6.951, -1.229], [-6.02, -3.476, -1.229], [-8.027, 0.0, -1.229], [-2.007, 10.427, -1.229], [-4.013, 0.0, 1.229], [-6.02, 3.476, 1.229], [-2.007, 3.476, 1.229], [-4.013, 6.951, 1.229], [-6.02, -3.476, 1.229], [-8.027, 0.0, 1.229], [0.0, 0.0, 1.229], [-2.007, 1.158, 2.048], [-4.013, 4.634, 2.048], [-8.027, -2.317, 2.048], [-2.007, 8.11, 2.048], [-4.013, -2.317, 2.048], [-6.02, 1.158, 2.048], [-8.027, 4.634, 2.048], [-2.007, 1.158, 4.506], [-4.013, 4.634, 4.506], [-8.027, -2.317, 4.506], [-2.007, 8.11, 4.506], [-4.013, -2.317, 4.506], [-6.02, 1.158, 4.506], [-8.027, 4.634, 4.506], [-8.027, -4.634, 5.325], [-2.007, 5.793, 5.325], [-6.02, -1.158, 5.325], [-8.027, 2.317, 5.325], [-2.007, -1.158, 5.325], [-4.013, 2.317, 5.325], [-6.02, 5.793, 5.325], [-2.05, 5.686, 7.721], [-1.964, -1.184, 7.728], [-8.083, -4.598, 7.759], [-3.972, 2.335, 7.771], [-5.991, -1.267, 7.818], [-6.045, 5.824, 7.842], [-8.03, 2.318, 7.871], [-8.07, -0.116, 8.532], [-3.934, -0.003, 8.572], [-0.036, 0.018, 8.636], [-3.892, 6.979, 8.689], [-2.048, 3.476, 8.792], [-5.954, 3.498, 8.706], [-6.112, -3.538, 8.814], [-8.779, -1.004, 10.756], [-6.18, 0.979, 10.859], [-3.142, 0.04, 10.981], [-4.082, -3.193, 11.08], [-0.632, -0.449, 11.024], [-8.43, -4.289, 11.163], [-2.877, 7.473, 11.14], [-5.34, 4.2, 11.097], [-3.49, 2.438, 11.94], [-6.901, -1.632, 12.371], [-7.49, 4.75, 12.509], [-2.1, 5.679, 13.55], [-6.989, 0.392, 13.934], [-3.893, -0.488, 13.938], [-5.765, 6.45, 13.946], [-9.422, 2.513, 13.925], [-2.156, 2.62, 14.15], [-5.404, 3.289, 14.29], [-6.895, -3.845, 14.621], [-1.404, 0.696, 15.4], [-6.217, -1.195, 15.841], [-2.822, 4.231, 16.127], [-4.566, 5.88, 15.948], [-8.141, 0.477, 16.055], [-4.38, -2.808, 16.079], [-3.468, 1.908, 16.273], [-8.413, -1.897, 16.522], [-2.381, 6.794, 16.528], [-5.786, 1.162, 16.338], [-1.806, -1.477, 16.252], [-6.84, 5.198, 16.439], [-7.503, 2.85, 16.48], [-7.348, -6.107, 16.574], [-1.038, 2.716, 16.733], [-4.003, -0.494, 16.842], [-5.402, 3.417, 18.563], [-1.862, 4.895, 18.941], [-4.889, 7.421, 18.722], [-6.2, -0.517, 18.831], [-9.336, 1.893, 18.637], [-2.264, 0.912, 18.773], [-6.629, -4.283, 18.707], [-7.759, 3.82, 20.586], [-4.08, 5.237, 20.864], [-5.244, -2.641, 20.909], [-8.423, -0.163, 20.952], [-1.464, -1.155, 20.826], [-4.689, 1.308, 20.812], [-0.941, 2.752, 20.913], [-6.984, 1.657, 20.762], [-3.228, 3.075, 20.962], [-6.35, 5.641, 20.745], [-7.572, -2.334, 20.931], [-2.676, 7.091, 20.932], [-3.787, -0.83, 20.797], [-0.006, 0.637, 20.742], [-5.566, 3.52, 22.879], [-1.773, 4.884, 23.175], [-4.875, 7.55, 22.919], [-6.149, -0.498, 22.966], [-9.231, 2.015, 22.975], [-2.394, 0.908, 23.093], [-6.709, -4.554, 22.88]]}}], "notes_on_the_results": {"notes": ["at electron barriers under 0.28 eV the Fermi level is inside r²SCAN's own conduction band, whose electrons may hold the barrier up", "in all of its cells the two crystals have mixed, so the interface isn't abrupt: the barrier there is that of the mixed layer found, and not of the contact's own crystal and face, and the interface energy includes the heat of that reaction, as far as this thin cell and short search let it go", "the search could add or remove atoms at the chemical potentials given, as if from a reservoir, and the interface energy includes what that gained; had the two crystals been their only source, with pure elements left over, the same cells would give −1.05 J/m², or less if those elements reacted in turn"]}, "run_times": ["structure search with the learned potential PET-MAD, 3 runs (76 to 183 atoms): 388 to 629 s each on 16 vCPUs (AMD EPYC, Intel Xeon).", "r²SCAN relaxation in our DFT code (99 atoms): 141 s on 16 vCPUs (AMD EPYC).", "r²SCAN single point in our DFT code (99 atoms): 585 s on 16 vCPUs (AMD EPYC).", "r²SCAN relaxation in our DFT code (183 atoms): 343 s on 60 vCPUs (Intel Xeon).", "r²SCAN single point in our DFT code (183 atoms): 323 s on 60 vCPUs (AMD EPYC)."]}